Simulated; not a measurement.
{"material": "amorphous Sm₀.₆Ti₀.₄O₁.₇ on GaN", "family": "amorphous insulators on GaN and silicon carbide", "design": {"channel": "GaN", "host": "Sm", "guest": "Ti", "share": 0.4, "nitrogen": 0}, "what": "one cell of amorphous Sm₀.₆Ti₀.₄O₁.₇", "formula": "Sm22Ti15O63", "method": "Quenched from the melt with the learned potential PET-MAD, which also gave the vibrations, and relaxed with its cell in r²SCAN (our DFT code). The gap with vibrations is from one snapshot, so its difference from the gap at rest is noisy. A gap is at Γ. It passes over one filled level for every 20 anions, and up to as many empty ones that are spread over fewer than ten atoms. The optical permittivity is from r²SCAN in VASP.", "check_against_measurements": {"summary": "Barriers for holes were compared with 18 photoemission values from three groups, mostly of simple oxides on GaN. A change of insulator within one group's values was 0.63 eV off, against 1.03 eV for predicting no change, but among the metal oxides alone it was hardly better than predicting no change. Barriers for electrons failed the same check (1.6 eV off, no better than no change), and oxynitrides, the interface's own dipole and the other properties are unchecked.", "properties": {"barrier for holes": {"bar": "missed, with an error in a change of 0.63 eV, where 0.5 was allowed and predicting no change gives 1.03", "least_change_taken_as_resolved": "0.65 eV"}}, "failed": {"barrier for electrons": "an error in a change of 1.63 eV, against a bar of 0.50 and 1.60 for predicting no change"}}, "known_limit": "Against 12 measured cases on GaN and SiC, ten of this method's conduction edges were within about 0.8 eV, as often high as low. MgO's was about 3 eV too low, and that of an oxide of Al and Ti 1.5 eV too high. So a change in the barrier for electrons between insulators was no better than predicting none. Where our DFT code holds a lanthanide's 4f shell in the core, it uses pslibrary's PAW files with an added f projector. That projector was set by agreement with VASP, so a repeat in VASP isn't wholly independent.", "caveats": ["The learned potential treated Sm as Y. DFT has Sm with its 4f shell in the core, so the edges leave out any 4f levels.", "By our own rule, a cell is partly crystallised if its cations' strongest Bragg peak is over half a perfect crystal's. Glassy ones have 0.15 to 0.4 of it, and some lie between.", "The hybrid's gaps of these glasses can miss those of real films by about 2 eV either way. Silica's is 9.9 eV against a measured 8.9 (Afanas'ev and Stesmans, 2000), and MgO's barriers on GaN are 2.3 eV for holes and 0.1 for electrons, against a measured 1.2 and 2.8 (Supardan and colleagues, 2019)."], "quench_ps": 13.8, "partly_crystallised": false, "density_g_cm3": 5.865, "optical_permittivity_zz": 4.202, "gap_ev": {"r2scan": 3.835, "hse06": 5.04, "dielectric_dependent_pbe0": 5.692, "dielectric_dependent_pbe0_with_vibrations": 5.174}, "cations": {"Sm": {"anions_around": 6.818, "median_bond_angstrom": 2.38}, "Ti": {"anions_around": 5.267, "median_bond_angstrom": 1.895}}, "largest_force_left_ev_angstrom": 0.057, "structure_from_learned_potential": {"lattice_angstrom": [[11.015, 0.0, 0.0], [0.0, 11.015, 0.0], [0.0, 0.0, 11.015]], "sites_fractional": [["O", 0.1122, 0.5558, 0.1461], ["Ti", 0.2009, 0.4411, 0.7117], ["O", 0.4815, 0.1661, 0.7249], ["O", 0.1923, 0.7713, 0.1721], ["Sm", 0.1105, 0.6635, 0.9729], ["Ti", 0.2957, 0.8812, 0.2341], ["O", 0.5363, 0.2443, 0.5008], ["Sm", 0.5652, 0.6872, 0.2911], ["O", 0.986, 0.1108, 0.3999], ["O", 0.2916, 0.1412, 0.5562], ["Sm", 0.1343, 0.263, 0.8982], ["O", 0.951, 0.9508, 0.8962], ["O", 0.6883, 0.7826, 0.1584], ["O", 0.5068, 0.0698, 0.9697], ["O", 0.2772, 0.3838, 0.5538], ["Sm", 0.4784, 0.26, 0.9001], ["Sm", 0.104, 0.239, 0.5165], ["Sm", 0.8468, 0.9105, 0.0725], ["O", 0.863, 0.2672, 0.2167], ["Sm", 0.7858, 0.2606, 0.0222], ["O", 0.9056, 0.5777, 0.298], ["O", 0.5101, 0.4259, 0.6356], ["Ti", 0.0739, 0.962, 0.7907], ["Sm", 0.0132, 0.3956, 0.2102], ["O", 0.3639, 0.4168, 0.1407], ["O", 0.4735, 0.4576, 0.9086], ["O", 0.7054, 0.1762, 0.8515], ["O", 0.9212, 0.6512, 0.8819], ["O", 0.1757, 0.8486, 0.8674], ["Ti", 0.6651, 0.354, 0.5916], ["Ti", 0.8409, 0.1538, 0.7401], ["O", 0.987, 0.3809, 0.4209], ["Sm", 0.2916, 0.5888, 0.2293], ["O", 0.7879, 0.803, 0.5597], ["O", 0.6413, 0.6024, 0.9711], ["O", 0.2161, 0.0282, 0.1438], ["O", 0.4437, 0.6733, 0.6942], ["O", 0.4312, 0.8723, 0.8461], ["O", 0.1701, 0.2316, 0.3009], ["Ti", 0.0379, 0.7027, 0.272], ["Sm", 0.3919, 0.5644, 0.5355], ["Sm", 0.5818, 0.5583, 0.7788], ["Sm", 0.098, 0.7144, 0.5534], ["O", 0.9548, 0.7456, 0.1227], ["O", 0.9979, 0.0997, 0.6624], ["O", 0.4198, 0.2082, 0.2369], ["Ti", 0.1127, 0.0751, 0.2699], ["O", 0.7662, 0.2186, 0.6031], ["Sm", 0.3111, 0.9982, 0.9621], ["Ti", 0.3911, 0.258, 0.6174], ["O", 0.9646, 0.0303, 0.1922], ["O", 0.644, 0.5172, 0.2025], ["O", 0.8787, 0.4371, 0.0308], ["O", 0.7855, 0.9984, 0.7056], ["O", 0.2214, 0.5977, 0.6584], ["O", 0.3155, 0.2068, 0.9999], ["O", 0.1233, 0.2943, 0.0877], ["Ti", 0.8372, 0.1201, 0.2787], ["Sm", 0.5989, 0.008, 0.7965], ["O", 0.3048, 0.32, 0.7738], ["O", 0.9266, 0.2558, 0.8604], ["O", 0.7096, 0.8851, 0.9278], ["Sm", 0.5506, 0.7881, 0.0015], ["O", 0.4253, 0.9044, 0.1255], ["O", 0.2588, 0.8325, 0.6223], ["Ti", 0.5279, 0.498, 0.0588], ["O", 0.7227, 0.434, 0.4596], ["Sm", 0.8395, 0.8053, 0.7805], ["Ti", 0.6144, 0.0881, 0.4483], ["O", 0.0082, 0.852, 0.6709], ["O", 0.5036, 0.0089, 0.3631], ["O", 0.1554, 0.6261, 0.3785], ["O", 0.5729, 0.6804, 0.488], ["O", 0.7351, 0.4374, 0.7218], ["Ti", 0.3231, 0.7557, 0.7769], ["O", 0.9405, 0.5748, 0.5856], ["O", 0.0632, 0.3578, 0.6751], ["Sm", 0.5515, 0.3561, 0.2986], ["O", 0.2103, 0.9689, 0.3638], ["Ti", 0.632, 0.7941, 0.5887], ["O", 0.3002, 0.6599, 0.9041], ["O", 0.5565, 0.9517, 0.5864], ["O", 0.7606, 0.013, 0.4067], ["O", 0.6544, 0.7441, 0.7458], ["O", 0.1795, 0.0825, 0.8359], ["Sm", 0.9236, 0.465, 0.8028], ["Sm", 0.8036, 0.6055, 0.0984], ["Ti", 0.8848, 0.5008, 0.4517], ["Sm", 0.9123, 0.9626, 0.5254], ["O", 0.662, 0.1858, 0.3143], ["Sm", 0.3555, 0.9536, 0.5074], ["O", 0.3765, 0.7816, 0.3427], ["O", 0.1189, 0.4763, 0.8639], ["O", 0.0007, 0.8088, 0.391], ["O", 0.4396, 0.5184, 0.3528], ["O", 0.5939, 0.3239, 0.0714], ["Sm", 0.5469, 0.0739, 0.1675], ["O", 0.4551, 0.6441, 0.1202], ["Ti", 0.2876, 0.2681, 0.1528], ["O", 0.748, 0.0752, 0.1299]]}, "structure_after_r2scan": {"lattice_angstrom": [[11.078, 0.103, 0.089], [0.103, 11.587, -0.237], [0.089, -0.237, 11.109]], "sites_fractional": [["O", 0.0922, 0.5635, 0.1461], ["Ti", 0.1978, 0.4511, 0.7284], ["O", 0.4695, 0.1681, 0.7142], ["O", 0.1944, 0.7674, 0.1781], ["Sm", 0.0899, 0.6854, 0.9836], ["Ti", 0.2909, 0.8792, 0.2361], ["O", 0.515, 0.2632, 0.4866], ["Sm", 0.5621, 0.6959, 0.2883], ["O", 0.9866, 0.1137, 0.3937], ["O", 0.2812, 0.1503, 0.5553], ["Sm", 0.1297, 0.2358, 0.8721], ["O", 0.993, 0.8726, 0.9102], ["O", 0.6894, 0.7845, 0.1493], ["O", 0.5126, 0.0701, 0.9761], ["O", 0.2707, 0.3839, 0.558], ["Sm", 0.4785, 0.2611, 0.9029], ["Sm", 0.0959, 0.2559, 0.5125], ["Sm", 0.851, 0.9036, 0.0719], ["O", 0.8684, 0.2613, 0.2215], ["Sm", 0.78, 0.2551, 0.0275], ["O", 0.9038, 0.5876, 0.3121], ["O", 0.5062, 0.4292, 0.6332], ["Ti", 0.1136, 0.9036, 0.7934], ["Sm", 0.016, 0.3908, 0.2031], ["O", 0.3223, 0.391, 0.166], ["O", 0.4788, 0.4521, 0.918], ["O", 0.6864, 0.1946, 0.8483], ["O", 0.9029, 0.6466, 0.9065], ["O", 0.2172, 0.8109, 0.8817], ["Ti", 0.6587, 0.3569, 0.5907], ["Ti", 0.829, 0.1726, 0.7313], ["O", 0.9903, 0.3991, 0.4213], ["Sm", 0.2859, 0.5811, 0.2143], ["O", 0.7761, 0.8306, 0.5821], ["O", 0.6582, 0.5924, 0.9662], ["O", 0.2189, 0.019, 0.1482], ["O", 0.4504, 0.697, 0.6431], ["O", 0.4447, 0.8865, 0.8341], ["O", 0.1626, 0.2234, 0.2881], ["Ti", 0.0343, 0.6994, 0.2833], ["Sm", 0.3836, 0.5479, 0.5267], ["Sm", 0.5642, 0.5588, 0.7769], ["Sm", 0.0991, 0.7095, 0.5589], ["O", 0.9558, 0.751, 0.1442], ["O", 0.9671, 0.1528, 0.633], ["O", 0.4154, 0.1907, 0.2063], ["Ti", 0.1106, 0.0695, 0.2739], ["O", 0.717, 0.2023, 0.5924], ["Sm", 0.3218, 0.9973, 0.9695], ["Ti", 0.382, 0.2598, 0.6126], ["O", 0.97, 0.0276, 0.1895], ["O", 0.6483, 0.5242, 0.2011], ["O", 0.879, 0.4289, 0.0367], ["O", 0.8092, 0.019, 0.7284], ["O", 0.2279, 0.5972, 0.6664], ["O", 0.3045, 0.1937, 0.9828], ["O", 0.1105, 0.277, 0.0677], ["Ti", 0.8446, 0.1205, 0.2755], ["Sm", 0.6044, 0.0158, 0.7904], ["O", 0.2976, 0.327, 0.7755], ["O", 0.9157, 0.2511, 0.8599], ["O", 0.7152, 0.891, 0.9201], ["Sm", 0.5549, 0.7805, 0.9838], ["O", 0.4243, 0.8927, 0.1242], ["O", 0.2423, 0.8516, 0.6547], ["Ti", 0.5547, 0.5066, 0.0539], ["O", 0.7334, 0.4309, 0.4715], ["Sm", 0.8408, 0.7979, 0.7786], ["Ti", 0.621, 0.1265, 0.4446], ["O", 0.0083, 0.86, 0.6696], ["O", 0.5074, 0.0326, 0.3867], ["O", 0.1625, 0.6289, 0.379], ["O", 0.6154, 0.6731, 0.4734], ["O", 0.7331, 0.4209, 0.7227], ["Ti", 0.3572, 0.7672, 0.767], ["O", 0.9343, 0.5903, 0.5889], ["O", 0.063, 0.3683, 0.6952], ["Sm", 0.5224, 0.3507, 0.2773], ["O", 0.2054, 0.9697, 0.3656], ["Ti", 0.6229, 0.7801, 0.5951], ["O", 0.414, 0.6696, 0.8743], ["O", 0.5416, 0.923, 0.603], ["O", 0.7633, 0.0342, 0.4004], ["O", 0.6552, 0.7274, 0.7504], ["O", 0.1647, 0.0455, 0.833], ["Sm", 0.9158, 0.4608, 0.8278], ["Sm", 0.814, 0.6065, 0.1081], ["Ti", 0.8805, 0.5107, 0.4575], ["Sm", 0.9079, 0.9734, 0.5295], ["O", 0.6573, 0.1964, 0.3062], ["Sm", 0.3583, 0.9593, 0.516], ["O", 0.3806, 0.8061, 0.3508], ["O", 0.1216, 0.5066, 0.8701], ["O", 0.0015, 0.8061, 0.4015], ["O", 0.4362, 0.5289, 0.3387], ["O", 0.593, 0.3355, 0.0767], ["Sm", 0.5535, 0.051, 0.1755], ["O", 0.4575, 0.6317, 0.112], ["Ti", 0.2694, 0.2462, 0.1451], ["O", 0.7558, 0.0745, 0.129]]}, "run_times": ["r²SCAN and HSE06 on the channel's crystal in our DFT code (4 atoms): 11 s on 16 vCPUs (Intel Xeon).", "melt, quench and vibrations of the glass with PET-MAD, 6 runs (100 atoms): 1,470 to 1,981 s each on 4 vCPUs (AMD EPYC).", "r²SCAN relaxation of the glass in our DFT code, 6 runs (100 atoms): 334 to 703 s each on 16 vCPUs (Intel Xeon).", "levels of the glass in our DFT code, once with HSE06 and twice with dielectric-dependent PBE0, 6 runs (100 atoms): 313 to 449 s each on 16 vCPUs (AMD EPYC, Intel Xeon).", "melt and quench of the insulator on the channel with PET-MAD, 10 runs (285 atoms): 716 to 1,649 s each on 16 vCPUs (AMD EPYC, Intel Xeon).", "r²SCAN relaxation of the stack in our DFT code, 10 runs (375 atoms): 560 to 1,437 s each on 16 vCPUs (AMD EPYC, Intel Xeon)."]}